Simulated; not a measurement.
{"material": "P4₂/mnm CrO₂(100) on P6/mmm SrAg₅(10-10)", "family": "joints between two conductors", "design": {"substrate": "SrAg5", "film": "CrO2", "fit": 1}, "method": "One abrupt interface between two stoichiometric slabs in vacuum, at 0 K, with the film strained to the substrate. Indices are on the axes of each space group's standard setting. Each crystal was relaxed beforehand in r²SCAN+rVV10 in VASP. The learned potential PET-MAD ranked its faces and endings, and with D3 chose the arrangement, and but for magnetic metals and some other magnets set the film's thinning and inner displacements and each slab's far face, which DFT holds as they are. r²SCAN+rVV10 in our DFT code (PAW, 480 eV, dipole correction) relaxed up to 6 Å on each side of the interface, and the same atoms of each slab alone, for up to three pairs of endings. The values are those of the pair with the highest work of separation less the cost of its two cuts, which is the potential's less what the bare slabs gain in DFT.", "check_against_measurements": {"summary": "The works were compared with published values for 30 pairs. The 6 pairs of solid elements, whose values rest on estimated surface energies, were 0.27 J/m² off (root mean square), but the 24 of a metal on a carbide, nitride or boride, mostly measured as liquid drops and then raised by 28% (the median by which the solid metals' calculated surface energies exceed their liquids' measured surface tensions), were 1.3 J/m² too high on average, and their differences hardly beat predicting none (1.15 against 1.26 J/m²). The work functions of 41 faces, nearly all of elements, were 0.31 eV off, and 0.11 eV too low on average. Works between other compounds, and the distance, are unchecked. About a fifth of the library was added after this comparison: most of its magnets, ordered alloys and semimetals, every crystal of over 24 atoms, and those with Pr, Nd or a noble gas.", "properties": {"work of separation": {"bar": "missed, with an error in a change of 1.18 J/m², against a bar of 0.45 and 1.44 for predicting no change", "least_change_taken_as_resolved": "1.45 J/m²"}, "contact potential": {"bar": "missed, with an error in a change of 0.41 eV, against a bar of 0.30 and 0.82 for predicting no change", "least_change_taken_as_resolved": "0.45 eV"}}}, "warnings": ["r²SCAN often makes a magnetic metal's moments too large, as it may CrO₂'s.", "Nothing tests how far the two crystals would react in time, or whether this interface could be grown. Other faces, endings or oxygen contents can give very different values."], "substrate": {"formula": "SrAg5", "space_group": "P6/mmm", "lattice_lengths_A": [5.697, 5.697, 4.548], "face": "(10-10)", "cells_in_the_ending": 1, "outer_planes_before_relaxing": "SrAg, Ag at 1.6 Å, Ag₂ at 2.5 Å", "on_the_relaxed_bare_face": "each element's outermost atom lies at a depth of 0.0 Å for Ag and 0.0 Å for Sr", "bare_work_function_eV": 3.1}, "film": {"formula": "CrO2", "space_group": "P4_2/mnm", "lattice_lengths_A": [4.406, 4.406, 2.914], "face": "(100)", "cells_in_the_ending": 1, "outer_planes_before_relaxing": "O, Cr at 0.9 Å, O at 1.7 Å, O at 2.2 Å", "on_the_relaxed_bare_face": "each element's outermost atom lies at a depth of 0.0 Å for O and 1.0 Å for Cr", "note": "The lattice lengths are the unstrained crystal's, and the bare levels the strained film's.", "bare_work_function_eV": 6.59}, "fit": "2 cells of CrO₂(100) on 1 of SrAg₅(10-10), with [010] along [0001], in 25.9 Å² and 54 atoms; the film is strained by +3.2% and −2.3% in the plane and −0.5% along its normal", "values": {"work_of_separation_J_per_m2": 2.76, "shortest_distance_across_A": 2.32, "contact_potential_eV": 3.49}, "standard_errors": {}, "definitions": {"work_of_separation_J_per_m2": "The energy to part the interface into two relaxed slabs, with the film still strained.", "shortest_distance_across_A": "The shortest distance between an atom of the substrate and one of the film.", "contact_potential_eV": "The film's work function less the substrate's, on the bare faces that join."}, "search": ["the learned potential PET-MAD, with D3's dispersion, relaxed 32 placings of 2 pairs of endings, and has a work of separation of 1.80 J/m² for this one", "SrAg₅ ends, before relaxing and in one cell of its face, in SrAg, Ag at 1.6 Å, Ag₂ at 2.5 Å", "CrO₂ ends, before relaxing and in one cell of its face, in O, Cr at 0.9 Å, O at 1.7 Å, O at 2.2 Å", "the potential has no spin, and was given V in place of Cr", "in the search, magnetic CrO₂ kept its bulk's structure throughout"], "other_endings": ["in the same DFT with SrAg₅ ending in Ag, Ag₂ at 0.8 Å, Ag at 1.6 Å, which ranks 1.44 J/m² behind: contact potential +2.42 eV and work of separation 1.32 J/m², with a bare work function of 4.17 eV for SrAg₅ and O–Ag nearest across (its joined cell's furthest atom, of O, moved 0.30 Å)"], "bonding": "shortest distance across 2.32 Å (O–Ag, the film's atom first); contacts within 1.17 times their covalent radii and 0.7 Å of both atoms' shortest: O–Ag 7.7 per nm² at 2.32 Å, O–Sr 7.7 per nm² at 2.40–2.41 Å, Cr–Ag 3.9 per nm² at 2.89 Å, Cr–Sr 3.9 per nm² at 3.09 Å", "magnetism": ["bulk CrO₂ is ferromagnetic, with 2.3 µB on Cr and 2.0 µB for each formula unit, which came lowest from 7 collinear starts in VASP's r²SCAN before it was relaxed, by 91 meV for each magnetic atom; longer and non-collinear orders weren't tried, and the real crystal's may differ", "in our DFT code's spheres, which differ from VASP's, its magnetic atoms nearest the interface have 1.7 to 2.1 µB on Cr, against 1.5 µB on Cr at the bare face; inside the slab they have 1.9 µB on Cr", "with spins started as in the bulk, the joined cell has 25.9 µB, and its parts 24.0"], "moments_of_the_structures_atoms_bohr_magnetons": [-0.0, -0.0, -0.0, -0.0, -0.0, 0.0, -0.0, -0.0, -0.0, -0.0, -0.0, 0.0, -0.0, -0.0, -0.0, -0.0, 0.01, 0.0, -0.28, 1.93, -0.08, -0.1, 1.86, -0.12, -0.11, 1.87, -0.1, -0.1, 1.87, -0.08, -0.05, 1.99, -0.09, -0.02, 2.1, 0.03, -0.28, 1.93, -0.08, -0.1, 1.86, -0.12, -0.1, 1.87, -0.1, -0.1, 1.88, -0.08, -0.08, 1.99, -0.1, -0.02, 1.73, 0.02], "structure": {"cell_A": [[4.548, 0.0, 0.0], [0.0, 5.697, 0.0], [0.0, 0.0, 40.96]], "symbols": "Ag Ag Ag Ag Sr Ag Ag Ag Ag Ag Sr Ag Ag Ag Ag Ag Sr Ag O Cr O O Cr O O Cr O O Cr O O Cr O O Cr O O Cr O O Cr O O Cr O O Cr O O Cr O O Cr O", "substrate_atoms": 18, "positions_from_the_learned_potential_A": [[4.54, 0.0, 6.75], [2.27, 1.39, 7.48], [2.27, 4.32, 7.49], [4.54, 2.85, 8.1], [4.54, 0.0, 9.87], [2.27, 2.85, 9.86], [0.0, 2.85, 11.49], [2.27, 4.27, 12.31], [2.27, 1.42, 12.31], [0.0, 5.7, 13.13], [0.0, 2.85, 14.78], [2.27, 0.0, 14.78], [4.54, 0.0, 16.44], [2.26, 1.42, 17.22], [2.26, 4.28, 17.23], [4.54, 2.85, 17.96], [4.54, 5.7, 19.81], [2.34, 2.84, 19.65], [3.23, 2.85, 34.21], [4.12, 4.28, 33.35], [0.47, 2.85, 32.48], [2.75, 4.28, 32.02], [1.85, 2.85, 31.15], [0.95, 4.28, 30.29], [3.23, 2.85, 29.83], [4.12, 4.28, 28.96], [0.47, 2.85, 28.1], [2.75, 4.28, 27.64], [1.85, 2.85, 26.77], [0.95, 4.28, 25.91], [3.23, 2.85, 25.44], [4.12, 4.28, 24.58], [0.47, 2.85, 23.71], [2.75, 4.28, 23.25], [1.85, 2.85, 22.39], [0.95, 4.28, 21.52], [3.23, 0.0, 34.21], [4.12, 1.43, 33.35], [0.47, 0.0, 32.48], [2.75, 1.43, 32.02], [1.85, 0.0, 31.15], [0.95, 1.43, 30.29], [3.23, 0.0, 29.83], [4.12, 1.43, 28.96], [0.47, 0.0, 28.1], [2.75, 1.43, 27.64], [1.85, 0.0, 26.77], [0.95, 1.43, 25.91], [3.23, 0.0, 25.44], [4.12, 1.43, 24.58], [0.47, 0.0, 23.71], [2.75, 1.43, 23.25], [1.85, 0.0, 22.39], [0.95, 1.43, 21.52]], "relaxed_positions_A": [[4.54, 0.0, 6.75], [2.27, 1.39, 7.48], [2.27, 4.32, 7.49], [4.54, 2.85, 8.1], [4.54, 0.0, 9.87], [2.27, 2.85, 9.86], [0.0, 2.85, 11.49], [2.27, 4.27, 12.31], [2.27, 1.42, 12.31], [0.0, 5.7, 13.13], [0.0, 2.85, 14.78], [2.27, 0.0, 14.78], [4.55, 0.0, 16.58], [2.27, 1.43, 17.18], [2.27, 4.26, 17.18], [4.54, 2.85, 17.97], [4.52, 5.7, 20.37], [2.27, 2.85, 19.52], [3.76, 2.85, 34.17], [4.65, 4.28, 33.31], [1.0, 2.85, 32.44], [3.28, 4.28, 31.98], [2.38, 2.85, 31.11], [1.48, 4.28, 30.25], [3.76, 2.85, 29.79], [4.65, 4.28, 28.92], [1.0, 2.85, 28.06], [3.28, 4.28, 27.6], [2.37, 2.85, 26.76], [1.48, 4.27, 25.88], [3.72, 2.85, 25.36], [4.67, 4.27, 24.59], [1.04, 2.85, 23.64], [3.45, 4.31, 23.02], [2.36, 2.85, 22.41], [1.77, 4.34, 21.23], [3.76, 0.0, 34.17], [4.65, 1.43, 33.31], [1.0, 0.0, 32.44], [3.28, 1.43, 31.98], [2.38, 0.0, 31.11], [1.48, 1.43, 30.25], [3.76, 0.0, 29.79], [4.65, 1.43, 28.92], [1.0, 0.0, 28.06], [3.28, 1.43, 27.6], [2.37, 0.0, 26.76], [1.48, 1.43, 25.88], [3.75, 0.0, 25.38], [4.67, 1.44, 24.59], [1.03, 0.0, 23.68], [3.45, 1.39, 23.02], [2.31, 0.0, 22.53], [1.77, 1.35, 21.23]], "largest_force_eV_per_A": 0.07}, "run_times": ["structure search with the learned potential PET-MAD and D3 (54 atoms): 96 s on 16 vCPUs (AMD EPYC).", "r²SCAN+rVV10 relaxation of a slab in our DFT code, 6 runs (18 to 54 atoms): 34 to 3,632 s each on 16 vCPUs (AMD EPYC, Intel Xeon).", "r²SCAN+rVV10 single point of a slab in our DFT code, 5 runs (18 to 54 atoms): 28 to 427 s each on 16 vCPUs (Intel Xeon)."]}